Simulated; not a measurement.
{"formula": "Tl9BiTe6", "space_group": "I4/m", "property": "relaxed structure and formation energy", "method": {"name": "r²SCAN+rVV10", "program": "dft"}, "notes": ["The values with spin–orbit coupling rest on a further run, with no atom moved. All the others leave it out. In our tests on four compounds of Pb, formation energies lay 0.12 eV per atom below measured enthalpies on average without the coupling, and 0.03 below with it.", "The hull is built from a list of measured and predicted phases of these elements, in the same method. Most of those were relaxed by a learned potential and then loosely by DFT, which in a few left the potential's cell as it was.", "Without spin–orbit coupling, which lowers free atoms of Tl, Pb, Bi and Po, the cohesive energy is too high.", "A label such as Tl1 counts that element's sites, in the structure's order.", "The formation energy is relative to hcp Tl, rhombohedral Bi and trigonal Te.", "Our list of phases has no other structure of this formula, so none was compared.", "Its two gaps alone don't show whether spin–orbit coupling has inverted the bands.", "Without spin–orbit coupling, the gap in r²SCAN+rVV10 of a compound of Pb, Bi or Po can be far wider than the real one, as it is in PbTe and Bi₂Te₃.", "With spin–orbit coupling a gap in r²SCAN+rVV10 is usually too narrow, unless the bands are inverted, so it needn't be nearer the real one than the gap without."], "structure": {"cell": {"a": 8.878, "c": 13.17}, "sites": [["Tl", "2a", 0, 0, 0], ["Tl", "16i", 0.1426, 0.3495, 0.1595], ["Bi", "2b", 0, 0, 0.5], ["Te", "4e", 0, 0, 0.2596], ["Te", "8h", 0.1742, 0.6526, 0]], "relaxed_in": "r²SCAN+rVV10", "before_relaxation": {"source": "a calculated one from the Materials Project", "space_group": "I4/m", "cell": {"a": 8.965, "c": 13.403}, "sites": [["Tl", "2a", 0, 0, 0], ["Tl", "16i", 0.1464, 0.3528, 0.1582], ["Bi", "2b", 0, 0, 0.5], ["Te", "4e", 0, 0, 0.2619], ["Te", "8h", 0.1763, 0.6531, 0]]}}, "values": {"formation_energy_eV_per_atom": -0.361, "energy_above_hull_meV_per_atom": 0, "cohesive_energy_eV_per_atom": 2.78, "band_gap_eV": 0.71, "gap_is_direct": false, "least_direct_gap_eV": 0.83, "density_g_per_cm3": 9.0, "volume_Å3_per_atom": 32.44, "magnetic_order": "none", "formation_energy_with_spin_orbit_eV_per_atom": -0.294, "band_gap_with_spin_orbit_eV": 0.36, "least_direct_gap_with_spin_orbit_eV": 0.51, "dimensions_of_bonding": 3, "is_polar": false, "nearest_neighbours_Å": {"Bi–Te": 3.17, "Tl–Te": 3.18}, "neighbours": {"Tl1": "6 Te (2 at 3.42 and 4 at 3.45 Å) [TlTe₆ octahedron]", "Tl2": "5 Te at 3.18 to 3.60 Å and 4 Tl (3 at 3.53 and 1 at 3.68 Å)", "Bi": "6 Te (2 at 3.17 and 4 at 3.19 Å) [BiTe₆ octahedron]", "Te1": "1 Bi at 3.17 Å and 9 Tl (1 at 3.42 and 8 at 3.60 Å)", "Te2": "7 Tl at 3.18 to 3.51 Å and 1 Bi at 3.19 Å"}, "lowest_mixture_of_other_formulas": [{"formula": "Tl2Te", "space_group": "C2/c", "share_of_atoms": 0.75, "formation_energy_eV_per_atom": -0.342, "structure_is_from": "the Materials Project"}, {"formula": "TlBiTe2", "space_group": "R-3m", "share_of_atoms": 0.25, "formation_energy_eV_per_atom": -0.345, "structure_is_from": "the Materials Project"}], "energy_above_that_mixture_meV_per_atom": -18}, "notes_on_the_results": {"notes": ["DFT reaches this structure both by itself and after a learned potential has taken the relaxation's first steps. No distortion of lower symmetry was looked for, except any that an order of spins or orbitals brings, so the crystal may be unstable against one.", "Through its 6 Te, Tl1 shares faces with 8 Tl, and corners with 16 Tl (Tl–Te–Tl 107 to 132°) and 6 Bi. Through its 5 Te, Tl2 shares faces with 2 Tl and 1 Bi, edges with 7 Tl, and corners with 14 Tl (Tl–Te–Tl 59 to 153°) and 2 Bi. Through its 6 Te, Bi shares faces with 8 Tl, and corners with 22 Tl.", "No moments survive from a start with parallel spins.", "The band gap is indirect, from a point near k = (0, 0, 0.12) to a point near k = (0.28, 0.23, 0). At their nearest, the two edges' k-points lie 0.26 Å⁻¹ apart. The least direct gap lies at Γ. Here k is in the reciprocal axes of the conventional cell."], "on_the_method": {"known_error": "On compounds with a large volume per atom in our tests, it missed measured formation enthalpies by 0.06 eV per atom and volumes by 1.7% on average. Its competing phases and elements may have used any of our builds. Put on one zero, their energies agreed within 0.13 meV per atom in nine of ten, but about one magnetic run in fifty ended in another state."}}, "run_times": {"relaxation_and_ground_state": ["The learned potential PET-MAD, first guess at the structure, which DFT may not use (16 atoms): 13 s on 4 vCPUs (Intel Xeon).", "r²SCAN+rVV10 single point, 3 runs (16 atoms): from 12 s (3×3×3 k-mesh) to 25 s (16 k-points, spin-polarised) on 4 vCPUs (Intel Xeon), summing to 62 s.", "r²SCAN+rVV10 relaxation, 4 runs (16 atoms): from 7 s (16 k-points, 4 steps) to 14 s (4×4×4 k-mesh, 7 steps) on 16 vCPUs (Intel Xeon), summing to 41 s.", "r²SCAN+rVV10 single point with band energies, 5 runs (16 atoms, 4×4×4 k-mesh): from 11 s (bands at 33 k-points) to 17 s (bands at 15 k-points) on 16 vCPUs, summing to 68 s.", "r²SCAN+rVV10+SOC single point with band energies, 2 runs (16 atoms, 3×3×3 k-mesh): 17 s (with a search for the band edges over many further k-points) and 20 s (bands at 10 k-points) on 16 vCPUs.", "Together these used 44 vCPU-minutes."]}}